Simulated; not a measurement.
{"formula": "Rb3Dy2TmS6", "space_group": "C2/m", "property": "band gap", "method": {"name": "HSE06, without phonons or spin–orbit coupling", "program": "our DFT code", "known_error": "In our tests on six semiconductors with 4f electrons in the core, HSE06's gap was narrower than the measured one, mostly an edge of absorption, by 0.35 eV on average and by up to 0.6."}, "notes": ["HSE06's band edges were sought on its k-mesh, at points where the ground state's bands lie at or near their edges, and where its own levels pointed to a narrower gap. So a place that symmetry doesn't fix is usually taken from those bands, and is only rough.", "Real 4f levels can lie within the gap, and absorb light below it.", "Coordinates of k are in the reciprocal axes of the conventional cell.", "The remaining notes are on the crystal's structure and ground state.", "Dy and Tm are calculated as trivalent, with their 4f electrons held in the core, so those moments and levels are left out. Their PAW files are pslibrary's, regenerated with an added f projector that was set by agreement with VASP.", "Tm's empty 4f level may really lie below the conduction band, and narrow the gap."], "values": {"band_gap_eV": 3.21, "gap_type": "indirect", "valence_top_at": "Γ", "conduction_bottom_at": "zone-boundary point k = (0, 1, 0)", "least_direct_gap_eV": 3.63, "least_direct_gap_at": "near k = (0.5, 0.39, −0.5)"}, "structure": {"cell": {"a": 6.957, "b": 12.05, "c": 7.952, "beta": 106.96}, "sites": [["Rb", "2a", 0, 0, 0], ["Rb", "4g", 0, 0.3326, 0], ["Dy", "4h", 0, 0.1666, 0.5], ["Tm", "2d", 0, 0.5, 0.5], ["S", "4i", 0.2345, 0, 0.6931], ["S", "8j", 0.2292, 0.335, 0.6928]], "relaxed_in": "r²SCAN+rVV10", "starting_structure": "a calculated one from the Alexandria database"}, "ground_state": {"method": "r²SCAN+rVV10", "program": "our DFT code", "energy_above_hull_meV_per_atom": 0, "band_gap_eV": 2.61, "magnetic_order_without_4f_moments": "none"}, "run_times": {"this_property": ["Our DFT code, HSE06 single point with band energies (12 atoms, 30 k-points, bands at 5 k-points): 3.9 min on 16 vCPUs (Intel Xeon)."]}}